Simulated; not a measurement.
{"formula": "CePdTl", "space_group": "P-62m", "property": "electric field gradients and quadrupole couplings", "method": {"name": "r²SCAN", "program": "our DFT code", "known_error": "These runs use our DFT code's usual PAW data, as the ground state did."}, "notes": ["The gradients are for atoms at rest. Vzz is the tensor's principal value of largest size. A coupling is the size of eQVzz/h, for the isotope's tabulated quadrupole moment Q (Stone, IAEA, INDC(NDS)-0833, 2021). A site's number counts its element's sites in the structure's order.", "Spin–orbit coupling is left out, which can move the gradients at and beside Ce and Tl. In our tests it moved some heavy elements' by next to nothing, and Bi's in Bi₂Se₃ by over half.", "We haven't compared a gradient at Tl with measurement, so the known error doesn't cover it.", "The gradients are those of the magnetic state, whose order, uneven filling of the orbitals or slight distortion can give a site a gradient or an asymmetry that the structure's symmetry forbids. Where it makes a site's atoms differ, the largest is given. An NQR line leaves out the hyperfine field of that order, which would split it.", "The remaining notes are on the crystal's structure and ground state.", "r²SCAN leaves the 4f electron of trivalent Ce at the Fermi level, which can make an insulator a metal. A partly filled 4f shell has several states in r²SCAN, and a calculation can end in one that is up to 0.1 eV per atom above the lowest.", "r²SCAN can give a metal moments that are too large, or that the real one lacks, and can choose the wrong order."], "caution": "Some of these results are doubtful; see the notes after them.", "structure": {"cell": {"a": 7.914, "c": 3.966}, "sites": [["Ce", "3f", 0.4079, 0, 0], ["Pd", "1a", 0, 0, 0], ["Pd", "2d", "1/3", "2/3", 0.5], ["Tl", "3g", 0.7401, 0, 0.5]], "relaxed_in": "r²SCAN", "starting_structure": "a measured one from the Crystallography Open Database"}, "values": {"sites": {"Ce": {"Vzz_1e21_V_per_m2": null}, "Pd1": {"Vzz_1e21_V_per_m2": 3.44, "asymmetry": 0.0, "Vzz_axis": "along c", "isotope": "105Pd", "quadrupole_coupling_size_MHz": 54.8, "highest_NQR_line_MHz": 16.4}, "Pd2": {"Vzz_1e21_V_per_m2": 15.4, "asymmetry": 0.0, "Vzz_axis": "along c", "isotope": "105Pd", "quadrupole_coupling_size_MHz": 246, "highest_NQR_line_MHz": 73.9}, "Tl": {"Vzz_1e21_V_per_m2": -15.0, "asymmetry": 0.22}}}, "ground_state": {"method": "r²SCAN", "program": "our DFT code", "energy_above_hull_meV_per_atom": 0, "magnetic_order": "antiferromagnetic", "kind_of_order_is_decided_in_this_method": false}, "notes_on_the_results": {"notes": ["In 10²¹ V/m², Vzz comes out as −0.94 (asymmetry 0.75) at Ce. That isn't given as a value, since the f shell may be partly filled, and this calculation can't be relied on for which of its orbitals are filled.", "At Pd1, a coarser mesh of k-points changes the gradient by 7%.", "The gradient at Pd1 and Pd2 is what is left of large parts that cancel. In our repeats of gradients over 0.3 × 10²¹ V/m² that passed our other checks, our DFT code's and VASP's sizes differed by over a quarter at 3 of 36 sites of Pd.", "At Tl, a coarser mesh of k-points may change the gradient by up to a quarter, or by 0.04 × 10²¹ V/m² where it is small.", "The remaining notes are on the crystal's structure and ground state.", "Learned potentials relaxed some other structures of this formula and put them higher, and DFT didn't calculate them, so one may still be lower.", "The magnetic order is undecided, since the lowest states are too close to rank with confidence."]}, "run_times": {"this_property": ["Our DFT code, r²SCAN single point with electric field gradients (18 atoms, 8×8×8 k-mesh, spin-polarised): 11 min on 4 vCPUs (Intel Xeon).", "Our DFT code, r²SCAN single point with electric field gradients on a coarser k-mesh as a check (18 atoms, 7×7×7 k-mesh, spin-polarised): 4.4 min on 4 vCPUs (Intel Xeon).", "Together these used 63 vCPU-minutes."]}}